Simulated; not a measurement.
{"formula": "HfCo4Al8", "space_group": "I4/mmm", "property": "Bader charges", "method": {"name": "r²SCAN, with Bader's analysis of the density", "program": "our DFT code", "known_error": "In our tests on over 100 crystals, our DFT code's and VASP's mean charges of an element differed by 0.01 e in the median, and by about 0.3 e at most, in perchlorates, where our DFT code's match a calculation with all the electrons."}, "notes": ["Sites are numbered by element in the order of the structure's list, and are given only where an element's atoms differ by 0.05 e or more.", "A Bader charge is not an oxidation state: in a salt it's usually smaller, and in an alloy it also counts how the atoms share the space.", "Our own script averages the atoms' charges, and gives any maximum of the density on a bond between two like atoms of a non-metal or metalloid to those atoms.", "Electrons between the atoms, as in an electride, count as an atom's unless the density has a maximum there.", "The values leave out spin–orbit coupling.", "The remaining notes are on the crystal's structure and ground state.", "r²SCAN puts the magnetic metals Cr, Fe and Co too low in energy beside many of their compounds, so one that has been made can seem unstable, most of all where that element is among its competing phases."], "structure": {"cell": {"a": 8.356, "c": 5.006}, "sites": [["Hf", "2a", 0, 0, 0], ["Co", "8f", 0.25, 0.25, 0.25], ["Al", "8i", 0.3365, 0, 0], ["Al", "8j", 0.2803, 0.5, 0]], "relaxed_in": "r²SCAN", "starting_structure": "a calculated one from the Alexandria database"}, "values": {"mean_charges_e": {"Hf": 1.41, "Co": -2.88, "Al": 1.26}, "charges_of_unlike_sites_e": {"Al1": 1.04, "Al2": 1.49}, "mean_basin_volumes_Å3": {"Hf": 15.0, "Co": 22.1, "Al": 8.9}}, "ground_state": {"method": "r²SCAN", "program": "our DFT code", "energy_above_hull_meV_per_atom": 42, "magnetic_order": "none"}, "run_times": {"this_property": ["Our DFT code, r²SCAN single point with Bader charges (13 atoms, 500 k-points): 89 s on 4 vCPUs (Intel Xeon)."]}}